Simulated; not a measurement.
{"formula": "BaZnF4", "space_group": "Cmc2_1", "property": "the elastic constants, and the bulk, shear and Young's moduli", "method": {"name": "small strains, starting from the crystal as relaxed in vdW-DF2", "program": "VASP 6.6.1", "run_in": "vdW-DF2", "as_run": ["VASP strained the relaxed crystal, in vdW-DF2."], "by_quantity": ["bulk modulus: vdW-DF2, Hill's mean"], "in_general": "The cell is strained slightly along each independent direction, its atoms are relaxed, and the elastic constants are read from the stresses, in the ground state's own method and magnetic order. The moduli are Hill's means for a dense polycrystal at 0 K. They say how a perfect crystal gives at first, and nothing of when it yields or breaks. Our DFT code, VASP or ABINIT gives the forces and stresses, and our own scripts fit the constants to them. Outside our DFT code they also relax the atoms, and they correct VASP's stress for its cutoff."}, "notes": ["VASP strained the relaxed crystal, in vdW-DF2."], "values": {"bulk_modulus_in_GPa": 55, "shear_modulus_in_GPa": 23, "Young's_modulus_in_GPa": 60}, "structure": {"cell": {"a": 4.32, "b": 14.875, "c": 5.995}, "sites": [["Ba", "4a", 0, 0.1479, 0], ["Zn", "4a", 0, 0.4128, 0.0373], ["F", "4a", 0, 0.077, 0.5538], ["F", "4a", 0, 0.301, 0.2387], ["F", "4a", 0, 0.332, 0.7664], ["F", "4a", 0, 0.4695, 0.3721]], "relaxed_in": "vdW-DF2", "starting_structure": "a measured one from the Crystallography Open Database"}, "notes_on_the_results": {"notes": ["Elastic constants in GPa (atoms relaxed under strains of about 1%, x along a and y in the plane of a and b): C₁₁ = 116, C₁₂ = 42.3, C₁₃ = 59.2, C₂₂ = 68.3, C₂₃ = 33.4, C₃₃ = 70.9, C₄₄ = 17.2, C₅₅ = 38.4, C₆₆ = 26.0.", "A polycrystal, by Hill's mean: bulk modulus 54.9 GPa, shear modulus 22.8 GPa, Young's modulus 60.2 GPa, Poisson's ratio 0.32."]}, "run_times": {"this_calculation": ["The learned potential PET-OMat, finite-difference Hessian to precondition DFT's relaxation, 7 runs (12 atoms): 9 to 10 s each on 4 vCPUs (Intel Xeon), summing to 66 s.", "VASP, vdW-DF2 relaxation in a fixed cell for the elastic constants, 7 runs (12 atoms, 120 k-points): from 2.7 min (2 steps) to 6.3 min (3 steps) on 16 vCPUs, summing to 31 min.", "Together these used 8.4 vCPU-hours."]}}